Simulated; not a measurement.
{"formula": "Ba5Ga4Se10", "space_group": "Fmm2", "property": "large polarons", "method": {"name": "r²SCAN+rVV10, by Fröhlich's model and Feynman's solution of it, from the band masses, the Born charges and the vibrations at Γ, with the response to a field in r²SCAN", "program": "dft", "known_error": "In our tests on six simple semiconductors and halides, the electrons' coupling lay within 20% of the value that follows from measurements in five (listed by Devreese, arXiv:cond-mat/0004497) and was half of it in CuCl (whose measured phonon we took from memory), and holes, edges of d or f bands and compounds of Pb, Bi or Po weren't tested."}, "notes": ["Spin–orbit coupling is left out. Where an edge is made of the levels of Se, other than s levels, it can change that carrier's mass severalfold, and the other values change with the mass.", "Masses are in electron masses, at the polar phonons' energy from each band edge, and α is the Fröhlich coupling. The model leaves out short-range forces, which can trap a carrier whatever its α.", "Here k is in the reciprocal vectors of the cell that is given.", "The remaining notes are on the crystal's structure and ground state.", "The gap in r²SCAN+rVV10 is typically 20 to 30% too narrow, by our tests."], "structure": {"cell": {"a": 12.485, "b": 14.039, "c": 12.271}, "sites": [["Ba", "4a", 0, 0, 0], ["Ba", "8b", 0.25, 0.25, 0.099], ["Ba", "8d", 0.1443, 0, 0.3519], ["Ga", "8c", 0, 0.2509, 0.3438], ["Ga", "8d", 0.098, 0, 0.716], ["Se", "8c", 0, 0.1472, 0.1922], ["Se", "8c", 0, 0.1534, 0.4996], ["Se", "8d", 0.2465, 0, 0.5972], ["Se", "16e", 0.1524, 0.1416, 0.8372]], "relaxed_in": "r²SCAN+rVV10", "starting_structure": "a calculated one from the Materials Project"}, "values": {"electron_frohlich_coupling": 2.15, "electron_polaron_binding_meV": 41, "electron_polaron_mass_m_e": 0.99, "hole_frohlich_coupling": 4.07, "hole_polaron_binding_meV": 78, "hole_polaron_mass_m_e": 6.0, "mean_longitudinal_polar_phonon_meV": 18}, "ground_state": {"method": "r²SCAN+rVV10", "program": "dft", "energy_above_hull_meV_per_atom": 2, "magnetic_order": "none"}, "notes_on_the_results": {"notes": ["ε∞ is 6.19 and ε₀ is 15.4, and 1/ε∞ − 1/ε₀, as a mean over directions, is 0.0964. The longitudinal polar modes that screen most lie between 8 and 34 meV. One mean stands for them only roughly.", "Electrons, at a point near k = (0.52, 0.98, 0): the conductivity mass is 0.64, and α uses ⟨√m⟩² = 0.64. Summed over the polar modes, α is 2.15, and with a mean phonon of 19 meV the length √(ħ/2mω) is 18.0 Å. The polaron is bound by 40.9 meV, and its mass is 0.99.", "Holes, at the zone-boundary point k = (0, 0, 1): the conductivity mass is 1.7, and α uses ⟨√m⟩² = 2.2. Summed over the polar modes, α is 4.07, and with a mean phonon of 18 meV the length √(ħ/2mω) is 9.9 Å. The polaron is bound by 78.0 meV, and its mass is 6.0. With the band's anisotropy, the coupling adds to the polaron's mass, to first order, as α = 5.13 would in a round band. By direction and band, the masses run from about 0.97 to 18 or more, so one mass stands for them only roughly. Another valley at a point near k = (0, 0.04, 0), 0.08 eV further from the gap, is left out. At a point near k = (0.52, 0.98, 0) the valence bands are within 0.02 eV of this edge, which a parabola with that conductivity mass wouldn't be, so the holes' values are rough.", "Each band within 0.12 eV of an edge is calculated out to 0.4 Å⁻¹ from it, and interpolated smoothly between the calculated directions. The conductivity mass is from the carriers' mean squared speed in those bands, by Boltzmann's weights. Their kT is set to two fifths of the phonons' energy, so that a parabolic band's current would be carried at that energy.", "For the coupling and the range of masses, a band is taken as a parabola in each direction, which understates α and the polaron's mass where it flattens further out. Where it doesn't reach the phonons' energy, the parabola is fitted where it comes nearest to that, and is rough. In the coupling, a split-off band counts by its Boltzmann factor at 300 K, or is left out if it's over 0.04 eV away and flat in some direction. A polaron's mass is the conductivity mass times the factor that Feynman's whole solution gives for the ellipsoid that best fits its band."]}, "run_times": {"this_property": ["r²SCAN+rVV10 finite-difference Γ-point phonons with their ground state (19 atoms, 3×3×3 k-mesh): 2.4 min on 16 vCPUs (AMD EPYC).", "r²SCAN DFPT permittivity and Born charges with their ground state (19 atoms, 3×3×3 k-mesh, further k-points of its own for the field's response): 37 s on 16 vCPUs (AMD EPYC).", "r²SCAN+rVV10 single point with band energies, 2 runs (19 atoms, 16 k-points): 18 s (bands at 56 k-points) and 53 s (bands at 197 k-points) on 16 vCPUs (AMD EPYC).", "r²SCAN+rVV10 single point with band energies, 4 runs (19 atoms, 16 k-points): from 21 s to 39 s (both of those: bands at 4 k-points) on 4 vCPUs (Intel Xeon), summing to 2.0 min.", "r²SCAN+rVV10 single point with band energies (19 atoms, 16 k-points, bands at 169 k-points): 84 s on 16 vCPUs (Intel Xeon).", "Together these used 97 vCPU-minutes."]}}